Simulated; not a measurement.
{"material": "amorphous B₄₄Al₃₃Ge₂₃ oxide", "family": "silicate glasses and oxynitrides", "design": {"base": "B", "second": "Al", "second_percent": 33, "third": "Ge", "third_percent": 23, "fourth": null, "fourth_percent": 0, "nitrogen": 0}, "nominal_atomic_percent": {"Al": 12.62, "B": 16.83, "Ge": 8.8, "O": 61.76}, "method": "The learned potential PET-MAD-S 1.6 cooled 6 melts of about 102 atoms (starting temperature 3400 to 4200 K) at 94 to 110 K/ps, with its pressure corrected to DFT's, to 45% of their starting temperature, and then to 300 K in a few ps. r²SCAN+rVV10 then relaxed each glass's atoms and volume at 0 K. Springs kept the hot anions from pairing. So fast a quench leaves more disorder than a real glass has, and the composition may really crystallise or unmix. VASP then calculated the cells in r²SCAN+rVV10 at one k-point, without spin. A cell counts as relaxed if no force is over 0.15 eV/Å. A learned potential proposes how the ions follow a strain or a field, and directions in which it slides are pinned. That can leave one cell's modulus a fifth too high. The moduli are Voigt's averages, an upper bound. Neighbours are counted within 1.32 times the cation's usual distance to its three nearest anions, and their means are over the cations. The mean bond length averages each kind of bond's median. The formation energy is from the elements' crystals and molecules, whose runs had their own cutoff and k-meshes, with no correction. The electrons' responses are plain r²SCAN's. The spectrum is of independent electrons on a finer mesh, with the empty bands raised by HSE06's shift. Tauc's line is fitted where α is 30,000 to 200,000 per cm, and no gap is given where it ends well below the cells' lowest transitions. The index is at 633 nm, from ε∞ in a finite field, with that spectrum's dispersion.", "check_against_measurements": {"summary": "Against measurements on dense films and bulk glasses of oxides and oxynitrides, this method's mean error, and its root-mean-square error in a change, were: density 1% low and 5% (45 cases); Young's modulus 18% low and 21% (29 cases); index 1% high and 3% (34 cases); dielectric constant κ 3% low and 37% (76 cases); Tauc gap 13% low and 23% (31 cases, and 1 with no value). Over amorphous materials of all sorts, they were 1% high and 2% for 50 bond lengths, and 1% high and 13% for 53 coordination numbers. No formation energy or thermal conductivity was compared.", "properties": {"density": {"bar": "met", "least_change_taken_as_resolved": "12%"}, "Young's modulus": {"bar": "missed, with an error in a change of 21% (23% among films), against a bar of 11% and 64% for predicting no change", "least_change_taken_as_resolved": "26%"}, "refractive index": {"bar": "missed, with an error in a change of 4.1% among films, against a bar of 3.5% and 19% for predicting no change", "least_change_taken_as_resolved": "7%"}, "dielectric constant κ": {"bar": "missed, with an error in a change of 37% (45% among films), against a bar of 15% and 90% for predicting no change", "least_change_taken_as_resolved": "57%"}, "Tauc gap": {"bar": "missed, with an error in a change of 23%, against a bar of 9% and 39% for predicting no change", "least_change_taken_as_resolved": "26%"}, "mean bond length": {"bar": "missed, with an error in a change of 2.7% among films, against a bar of 2% and 22% for predicting no change", "least_change_taken_as_resolved": "4%"}, "mean coordination number": {"bar": "missed, with an error in a change of 13% (15% among films), against a bar of 10% and 69% for predicting no change", "least_change_taken_as_resolved": "17%"}}}, "density_g_per_cm3": {"mean": 2.886, "standard_error": 0.076, "cells": 6}, "youngs_modulus_gpa": {"mean": 64.42, "standard_error": 5.807, "cells": 6}, "refractive_index": {"mean": 1.598, "standard_error": 0.02, "cells": 4}, "static_dielectric_constant": {"mean": 6.131, "standard_error": 0.499, "cells": 4}, "tauc_gap_ev": {"mean": 5.197, "standard_error": 0.247, "cells": 4}, "mean_coordination": {"mean": 3.795, "standard_error": 0.056, "cells": 6}, "mean_bond_length_angstrom": {"mean": 1.638, "standard_error": 0.007, "cells": 6}, "formation_energy_ev_per_atom": {"mean": -2.495, "standard_error": 0.008, "cells": 6}, "reuss_lower_bound_on_youngs_modulus_gpa": 57.52, "neighbours": {"Al": {"O": {"number": 4.506, "median_distance_angstrom": 1.799}}, "B": {"O": {"number": 3.078, "median_distance_angstrom": 1.378}}, "Ge": {"O": {"number": 4.148, "median_distance_angstrom": 1.756}}, "O": {"Al": {"number": 0.918, "median_distance_angstrom": 1.799}, "B": {"number": 0.839, "median_distance_angstrom": 1.378}, "Ge": {"number": 0.593, "median_distance_angstrom": 1.756}}}, "spectrum": {"note": "Near and below the gap it includes the defect states that so fast a quench leaves.", "photon_energy_ev": [4.2, 4.7, 5.2, 5.7, 6.2, 6.7, 7.2, 7.7, 8.2], "epsilon_2": [0.0, 0.002, 0.025, 0.045, 0.105, 0.282, 0.46, 0.664, 0.779]}, "notes_on_the_results": {"remarks": ["HSE06's highest filled and lowest empty levels at Γ, which may be a defect's, lie 5.70, 5.12, 4.73, 5.12 eV apart in the cells. It puts the six levels on each side of the gap 1.34 eV further apart, on average, than r²SCAN does.", "Tauc's line is fitted to the cells' mean r²SCAN spectrum of independent electrons, raised by that much, where α is 30,000 to 200,000 cm⁻¹. α first reaches 10,000 cm⁻¹ at 6.00 eV and 100,000 cm⁻¹ at 7.30 eV.", "The cells' own indices are 1.585, 1.609, 1.647, 1.551, and those cells' mean density is 2.931 g/cm³."]}, "run_times": ["melt and quench on the learned potential PET-MAD-S 1.6 (with VASP's single points, to correct its pressure), 6 runs (102 atoms): 5,631 to 7,420 s each on 4 vCPUs (AMD EPYC).", "r²SCAN+rVV10 relaxation in VASP, 6 runs (102 atoms): 604 to 1,532 s each on 16 vCPUs (AMD EPYC, Intel Xeon).", "r²SCAN response to a field in VASP, 4 runs (102 atoms): 1,190 to 1,935 s each on 16 vCPUs (AMD EPYC, Intel Xeon).", "r²SCAN+rVV10 force constants in VASP, 4 runs (102 atoms): 997 to 1,721 s each on 16 vCPUs (AMD EPYC, Intel Xeon).", "r²SCAN+rVV10 elastic constants in VASP, 6 runs (102 atoms): 1,791 to 2,562 s each on 16 vCPUs (AMD EPYC).", "HSE06 levels in VASP, 4 runs (102 atoms): 135 to 311 s each on 16 vCPUs (AMD EPYC).", "r²SCAN optical spectrum in VASP, 4 runs (102 atoms): 526 to 1,022 s each on 16 vCPUs (AMD EPYC)."]}